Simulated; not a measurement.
{"material": "LaCu₂ on Ga₂AsSb(110)", "family": "metallic compounds on III–V and II–VI semiconductors", "design": {"semiconductor": "Ga2AsSb", "face": "(110)", "contact": "LaCu2"}, "name": "LaCu₂ on Ga₂AsSb(110)", "semiconductor": "Ga2AsSb", "semiconductor_face": "(110)", "contact": "LaCu2", "contact_structure": "relaxed from COD 1524225", "contact_space_group": "P6/mmm", "spin": "none, so any magnetic order is left out", "terminating_element": null, "segregated_element": null, "method": "Periodic cells of alternating semiconductor and contact, each with two interfaces and its own orientation of the contact, which takes the strain. The learned potential PET-MAD chose each cell's endings and arrangement. Our DFT code then relaxed all but the semiconductor's middle in r²SCAN (PAW, 480 eV). A barrier joins r²SCAN's Fermi level to the bulk's HSE06 band edges through the electrostatic potential in that middle, with spin–orbit coupling in the valence edge. It and the interface energy are means of the cell's two interfaces. The interface energy is against the bulk semiconductor and the strained contact, whose strain energy is the learned potential's, at the chemical potentials given, which are in the middle of any range that is left free, and against the pure element for any added atoms. That with no reservoir has each cell at the potentials that favour it least, of those that the two crystals allow with the difference between the two mixed elements held as given. A relaxation has settled once its forces are under 0.12 eV/Å and the next step promises under 0.03 eV, or once they are under 0.35 eV/Å and two steps have gained under 0.03 eV.", "check_against_measurements": {"summary": "This method failed its comparison with measurements on such contacts. Against 47 published barriers of cleanly laid contacts on III–V crystals, nearly all pure metals and two on an antimony-covered face, it was 0.30 eV off (root mean square), and 0.19 eV too low on average. The difference between two contacts on one crystal was 0.22 eV off, which is worse than the 0.17 eV of predicting none, though the difference between two semiconductors under one metal did beat that. These compounds, the ordered alloys and interface energies are unchecked. So these values are this method's, and aren't known to be a real contact's.", "properties": {}}, "notes": ["arsenic's chemical potential is against its layers as r²SCAN relaxed them, which lie much further apart than in grey arsenic", "every interface is clean and at 0 K; the search lets the outer 3 to 4 Å of each crystal mix, which for a reactive metal can take up most or all of the contact, as that may be only 11 Å thick", "the search is short and can miss the lowest arrangement, and the barriers have no image lowering or band bending", "the k-mesh is shifted to leave out the zone's centre, so states at a band's very edge aren't sampled; a negative barrier means that the Fermi level lies in the band, and its size is rough", "VASP supplied the band edges' small steps from the k-mesh to the true extrema, and the spin–orbit shift", "the two mixed elements' chemical potentials differ as the energies of formation of GaAs and GaSb do, or as nearly as the contact allows", "Ga₂AsSb is an ordered crystal, which stands for the alloy with equal parts", "a parent compound's calculated gap is 0.2 to 0.4 eV too narrow, so this crystal's is probably narrower than the real alloy's"], "caution": "Some of these results are doubtful; see the notes after them.", "electron_barrier_eV": 0.11, "hole_barrier_eV": 0.3, "hse06_band_gap_eV": 0.41, "interface_energy_J_per_m2": -1.23, "interface_energy_with_no_reservoir_J_per_m2": -1.02, "values_are": "means over the cells", "cells_without_a_result": 0, "barrier_standard_error_eV": 0.09, "barrier_standard_error_is": "from the difference between a cell's two interfaces", "chemical_potentials_against_the_elements_eV": {"Ga": -0.2, "As": -0.63, "Sb": -0.2, "La": -0.3, "Cu": -0.15}, "cells": [{"contact_face": "(10-10)", "contact_strains_percent": [1.9, -2.9], "area_angstrom2": 98.6, "formula": "As29Cu34Ga52La25Sb24", "electron_barrier_eV": 0.03, "hole_barrier_eV": 0.38, "interface_energy_J_per_m2": -1.26, "rough_electron_barriers_at_the_semiconductors_upper_and_lower_faces_from_the_field_in_its_middle_eV": [0.12, -0.07], "k_mesh": [4, 2, 1], "largest_force_eV_per_angstrom": 0.107, "relaxation_settled": true, "thickest_mixed_layer_angstrom": 7.4, "contact_atoms": 59, "contact_atoms_over_3.6_angstrom_from_the_semiconductors": 15, "structure_from_the_learned_potential": {"lattice_angstrom": [[8.351, 0.0, 0.0], [0.0, 11.811, 0.0], [2.397, 1.393, 39.292]], "species": ["Cu", "Ga", "Cu", "Cu", "Cu", "Cu", "Cu", "Ga", "As", "Cu", "Cu", "Cu", "Ga", "As", "Cu", "Cu", "La", "La", "As", "La", "Ga", "As", "Ga", "La", "La", "Sb", "La", "Sb", "Ga", "Sb", "Sb", "Ga", "Ga", "La", "As", "Ga", "As", "Ga", "As", "Ga", "Ga", "As", "Sb", "Ga", "Ga", "Ga", "Ga", "Sb", "Sb", "Sb", "As", "Ga", "As", "Ga", "As", "Ga", "As", "Ga", "Ga", "Sb", "Ga", "Sb", "Ga", "Sb", "Ga", "Sb", "As", "Ga", "As", "Ga", "As", "Ga", "As", "Ga", "Ga", "Sb", "Ga", "Sb", "Ga", "Sb", "Ga", "Sb", "As", "Ga", "As", "Ga", "As", "Ga", "As", "Ga", "Ga", "Sb", "Ga", "Sb", "Ga", "Sb", "Ga", "Sb", "As", "As", "As", "As", "Ga", "Ga", "Ga", "Ga", "Ga", "Ga", "Ga", "Sb", "Sb", "Ga", "Sb", "Sb", "As", "As", "As", "Ga", "Ga", "La", "Ga", "La", "La", "La", "La", "La", "Cu", "Cu", "Cu", "As", "Cu", "Ga", "As", "Cu", "Cu", "Cu", "Cu", "Cu", "Cu", "Cu", "La", "La", "La", "La", "La", "La", "Cu", "Cu", "Cu", "Cu", "Cu", "Cu", "Cu", "Cu", "Cu", "Cu", "Cu", "Cu", "La", "La", "La", "La", "La", "La"], "cartesian_positions_angstrom": [[8.186, 5.926, -17.504], [3.964, 9.446, -17.622], [8.159, 9.713, -17.451], [3.843, 5.921, -17.357], [4.02, 1.73, -17.1], [7.938, 1.787, -16.917], [6.021, 9.296, -16.488], [6.081, 6.765, -16.683], [1.865, 9.591, -16.171], [3.836, 11.135, -15.934], [7.998, 4.179, -15.866], [3.834, 3.903, -15.872], [1.879, 5.47, -15.702], [1.56, 2.749, -15.502], [6.051, 2.612, -15.542], [6.319, 11.986, -15.596], [8.204, 7.612, -14.689], [4.005, 7.729, -14.706], [4.182, 1.271, -14.71], [0.713, 11.752, -14.288], [5.899, 4.97, -14.96], [6.341, 9.96, -14.276], [1.897, 6.194, -12.81], [3.962, 3.65, -12.782], [8.321, 3.83, -12.817], [1.869, 8.991, -12.374], [4.466, 11.159, -12.288], [6.145, 6.227, -12.514], [7.461, 9.624, -12.11], [1.989, 1.429, -11.581], [6.256, 1.799, -11.586], [8.147, 11.795, -11.096], [3.842, 6.43, -11.082], [0.087, 7.289, -10.214], [4.101, 4.473, -9.424], [3.204, 8.437, -9.794], [4.227, 10.584, -9.357], [6.345, 9.447, -9.586], [8.35, 4.414, -9.387], [2.048, 3.02, -9.43], [6.229, 3.15, -9.363], [0.227, 10.368, -9.144], [6.241, 7.444, -7.506], [4.145, 5.802, -7.301], [8.337, 5.778, -7.279], [4.16, 11.752, -7.212], [8.33, 11.765, -7.209], [2.095, 7.446, -7.433], [2.078, 1.498, -7.298], [6.24, 1.513, -7.305], [0.0, 10.334, -5.22], [6.264, 8.96, -5.22], [0.0, 4.429, -5.22], [6.264, 3.055, -5.22], [4.176, 10.334, -5.22], [2.088, 8.96, -5.22], [4.176, 4.429, -5.22], [2.088, 3.055, -5.22], [0.0, 11.708, -3.132], [6.264, 7.381, -3.132], [0.0, 5.803, -3.132], [6.264, 1.476, -3.132], [4.176, 11.708, -3.132], [2.088, 7.381, -3.132], [4.176, 5.803, -3.132], [2.088, 1.476, -3.132], [0.0, 10.334, -1.044], [6.264, 8.96, -1.044], [0.0, 4.429, -1.044], [6.264, 3.055, -1.044], [4.176, 10.334, -1.044], [2.088, 8.96, -1.044], [4.176, 4.429, -1.044], [2.088, 3.055, -1.044], [0.0, 11.708, 1.044], [6.264, 7.381, 1.044], [0.0, 5.803, 1.044], [6.264, 1.476, 1.044], [4.176, 11.708, 1.044], [2.088, 7.381, 1.044], [4.176, 5.803, 1.044], [2.088, 1.476, 1.044], [0.0, 10.334, 3.132], [6.264, 8.96, 3.132], [0.0, 4.429, 3.132], [6.264, 3.055, 3.132], [4.176, 10.334, 3.132], [2.088, 8.96, 3.132], [4.176, 4.429, 3.132], [2.088, 3.055, 3.132], [0.0, 11.708, 5.22], [6.264, 7.381, 5.22], [0.0, 5.803, 5.22], [6.264, 1.476, 5.22], [4.176, 11.708, 5.22], [2.088, 7.381, 5.22], [4.176, 5.803, 5.22], [2.088, 1.476, 5.22], [4.167, 4.331, 7.17], [0.009, 4.387, 7.243], [0.014, 10.319, 7.251], [4.172, 10.366, 7.335], [6.24, 8.989, 7.302], [6.276, 3.003, 7.376], [2.107, 8.932, 7.378], [2.094, 2.988, 7.373], [4.063, 5.854, 9.023], [8.265, 5.989, 9.077], [0.048, 11.694, 9.267], [6.07, 7.473, 9.418], [2.065, 7.474, 9.588], [4.279, 11.361, 9.647], [6.262, 1.474, 9.595], [2.197, 1.461, 9.609], [4.223, 4.54, 11.064], [0.031, 4.588, 11.115], [0.118, 10.161, 11.229], [2.121, 3.354, 11.761], [6.325, 3.345, 11.777], [7.706, 7.517, 12.113], [6.06, 10.412, 11.938], [3.042, 9.234, 12.348], [4.232, 1.182, 12.376], [0.078, 1.04, 12.414], [4.224, 5.12, 13.845], [0.044, 4.635, 14.052], [5.529, 9.17, 13.907], [6.246, 2.48, 14.286], [2.216, 2.624, 14.28], [1.942, 7.088, 14.15], [8.085, 9.781, 14.191], [6.276, 11.612, 14.359], [2.162, 11.517, 14.26], [6.224, 6.981, 14.597], [4.202, 10.938, 15.375], [4.053, 7.746, 15.354], [0.063, 11.824, 15.508], [4.243, 3.08, 15.726], [0.005, 7.361, 15.517], [0.031, 2.545, 15.8], [6.274, 5.184, 17.151], [2.126, 5.237, 17.018], [6.306, 9.232, 16.774], [1.952, 9.32, 16.555], [6.133, 1.35, 17.139], [2.31, 1.341, 17.055], [4.191, 3.363, 18.3], [0.047, 3.28, 18.218], [4.177, 7.274, 17.891], [0.008, 7.092, 17.992], [4.148, 10.991, 17.961], [0.022, 11.448, 17.979], [6.315, 3.297, 19.703], [2.097, 3.355, 19.685], [6.235, 7.167, 19.408], [2.137, 7.1, 19.309], [6.193, 11.161, 19.303], [2.168, 11.265, 19.374], [0.025, 5.322, 20.823], [4.21, 5.157, 20.836], [0.083, 9.277, 19.974], [4.112, 9.089, 20.48], [0.072, 1.367, 20.69], [4.162, 1.405, 20.87]]}, "structure_relaxed_in_r2scan": {"lattice_angstrom": [[8.351, 0.0, 0.0], [0.0, 11.811, 0.0], [2.425, 1.401, 39.433]], "species": ["Cu", "Ga", "Cu", "Cu", "Cu", "Cu", "Cu", "Ga", "As", "Cu", "Cu", "Cu", "Ga", "As", "Cu", "Cu", "La", "La", "As", "La", "Ga", "As", "Ga", "La", "La", "Sb", "La", "Sb", "Ga", "Sb", "Sb", "Ga", "Ga", "La", "As", "Ga", "As", "Ga", "As", "Ga", "Ga", "As", "Sb", "Ga", "Ga", "Ga", "Ga", "Sb", "Sb", "Sb", "As", "Ga", "As", "Ga", "As", "Ga", "As", "Ga", "Ga", "Sb", "Ga", "Sb", "Ga", "Sb", "Ga", "Sb", "As", "Ga", "As", "Ga", "As", "Ga", "As", "Ga", "Ga", "Sb", "Ga", "Sb", "Ga", "Sb", "Ga", "Sb", "As", "Ga", "As", "Ga", "As", "Ga", "As", "Ga", "Ga", "Sb", "Ga", "Sb", "Ga", "Sb", "Ga", "Sb", "As", "As", "As", "As", "Ga", "Ga", "Ga", "Ga", "Ga", "Ga", "Ga", "Sb", "Sb", "Ga", "Sb", "Sb", "As", "As", "As", "Ga", "Ga", "La", "Ga", "La", "La", "La", "La", "La", "Cu", "Cu", "Cu", "As", "Cu", "Ga", "As", "Cu", "Cu", "Cu", "Cu", "Cu", "Cu", "Cu", "La", "La", "La", "La", "La", "La", "Cu", "Cu", "Cu", "Cu", "Cu", "Cu", "Cu", "Cu", "Cu", "Cu", "Cu", "Cu", "La", "La", "La", "La", "La", "La"], "cartesian_positions_angstrom": [[8.102, 5.931, -17.658], [3.964, 9.385, -17.702], [8.131, 9.582, -17.575], [3.858, 5.903, -17.468], [3.976, 1.695, -17.162], [7.928, 1.85, -17.007], [6.008, 9.313, -16.504], [6.052, 6.788, -16.744], [1.852, 9.56, -16.252], [3.93, 11.093, -16.061], [7.945, 4.243, -15.936], [3.804, 3.891, -15.989], [1.875, 5.454, -15.72], [1.479, 2.811, -15.531], [5.994, 2.63, -15.611], [6.408, 12.04, -15.584], [8.182, 7.603, -14.751], [3.994, 7.78, -14.756], [4.184, 1.199, -14.776], [0.838, 11.758, -14.35], [5.859, 5.004, -15.022], [6.407, 10.023, -14.3], [1.884, 6.172, -12.839], [3.986, 3.572, -12.902], [8.287, 3.779, -12.865], [1.873, 8.953, -12.412], [4.454, 11.176, -12.355], [6.116, 6.262, -12.532], [7.509, 9.654, -12.11], [2.01, 1.464, -11.569], [6.235, 1.773, -11.53], [8.204, 11.824, -11.095], [3.816, 6.35, -11.101], [0.119, 7.226, -10.278], [4.079, 4.458, -9.395], [3.216, 8.391, -9.809], [4.265, 10.551, -9.403], [6.42, 9.48, -9.531], [8.332, 4.394, -9.365], [2.034, 3.007, -9.39], [6.204, 3.145, -9.332], [0.289, 10.396, -9.126], [6.249, 7.453, -7.509], [4.142, 5.816, -7.294], [8.334, 5.78, -7.272], [4.154, 11.716, -7.236], [8.319, 11.777, -7.19], [2.084, 7.453, -7.431], [2.082, 1.481, -7.279], [6.217, 1.499, -7.296], [0.0, 10.334, -5.22], [6.264, 8.96, -5.22], [0.0, 4.429, -5.22], [6.264, 3.055, -5.22], [4.176, 10.334, -5.22], [2.088, 8.96, -5.22], [4.176, 4.429, -5.22], [2.088, 3.055, -5.22], [0.0, 11.708, -3.132], [6.264, 7.381, -3.132], [0.0, 5.803, -3.132], [6.264, 1.476, -3.132], [4.176, 11.708, -3.132], [2.088, 7.381, -3.132], [4.176, 5.803, -3.132], [2.088, 1.476, -3.132], [0.0, 10.334, -1.044], [6.264, 8.96, -1.044], [0.0, 4.429, -1.044], [6.264, 3.055, -1.044], [4.176, 10.334, -1.044], [2.088, 8.96, -1.044], [4.176, 4.429, -1.044], [2.088, 3.055, -1.044], [0.0, 11.708, 1.044], [6.264, 7.381, 1.044], [0.0, 5.803, 1.044], [6.264, 1.476, 1.044], [4.176, 11.708, 1.044], [2.088, 7.381, 1.044], [4.176, 5.803, 1.044], [2.088, 1.476, 1.044], [0.0, 10.334, 3.132], [6.264, 8.96, 3.132], [0.0, 4.429, 3.132], [6.264, 3.055, 3.132], [4.176, 10.334, 3.132], [2.088, 8.96, 3.132], [4.176, 4.429, 3.132], [2.088, 3.055, 3.132], [0.0, 11.708, 5.22], [6.264, 7.381, 5.22], [0.0, 5.803, 5.22], [6.264, 1.476, 5.22], [4.176, 11.708, 5.22], [2.088, 7.381, 5.22], [4.176, 5.803, 5.22], [2.088, 1.476, 5.22], [4.163, 4.333, 7.163], [-0.011, 4.385, 7.229], [0.008, 10.303, 7.239], [4.162, 10.366, 7.317], [6.228, 8.978, 7.321], [6.255, 2.986, 7.394], [2.11, 8.93, 7.377], [2.078, 3.006, 7.368], [4.091, 5.86, 9.02], [8.269, 6.002, 9.044], [0.048, 11.7, 9.245], [6.085, 7.477, 9.45], [2.084, 7.463, 9.582], [4.187, 11.324, 9.661], [6.239, 1.431, 9.592], [2.174, 1.487, 9.577], [4.22, 4.456, 11.012], [0.006, 4.605, 11.099], [0.148, 10.174, 11.19], [2.104, 3.341, 11.73], [6.336, 3.31, 11.752], [7.802, 7.551, 12.148], [6.153, 10.415, 12.057], [3.019, 9.266, 12.364], [4.247, 1.133, 12.362], [0.093, 1.013, 12.437], [4.239, 5.091, 13.796], [0.063, 4.653, 14.045], [5.394, 9.264, 14.01], [6.24, 2.495, 14.3], [2.228, 2.594, 14.262], [1.961, 7.041, 14.162], [7.934, 9.701, 14.362], [6.3, 11.685, 14.384], [2.182, 11.638, 14.261], [6.255, 7.086, 14.566], [4.217, 11.131, 15.452], [4.065, 7.631, 15.375], [0.084, 11.826, 15.544], [4.272, 3.084, 15.746], [0.025, 7.417, 15.542], [0.025, 2.578, 15.825], [6.297, 5.189, 17.088], [2.149, 5.236, 16.957], [6.246, 9.256, 16.811], [2.035, 9.357, 16.495], [6.174, 1.362, 17.202], [2.344, 1.383, 17.065], [4.198, 3.395, 18.342], [0.078, 3.285, 18.272], [4.19, 7.217, 17.903], [0.038, 7.094, 17.991], [4.151, 11.081, 18.009], [0.054, 11.44, 18.024], [6.313, 3.311, 19.76], [2.117, 3.332, 19.765], [6.233, 7.155, 19.412], [2.178, 7.124, 19.287], [6.195, 11.128, 19.356], [2.176, 11.247, 19.411], [0.037, 5.331, 20.869], [4.202, 5.152, 20.882], [0.107, 9.255, 20.02], [4.151, 9.039, 20.556], [0.087, 1.363, 20.833], [4.166, 1.344, 20.955]]}}, {"contact_face": "(10-11)", "contact_strains_percent": [5.7, 1.1], "area_angstrom2": 98.6, "formula": "As24Cu40Ga51La28Sb28", "electron_barrier_eV": 0.15, "hole_barrier_eV": 0.26, "interface_energy_J_per_m2": -1.24, "depth_of_the_deepest_atom_whose_bonding_differs_from_the_bulks_angstrom": 4.1, "k_mesh": [4, 2, 1], "largest_force_eV_per_angstrom": 0.068, "relaxation_settled": true, "thickest_mixed_layer_angstrom": 5.2, "contact_atoms": 68, "contact_atoms_over_3.6_angstrom_from_the_semiconductors": 28, "structure_from_the_learned_potential": {"lattice_angstrom": [[0.0, 5.905, 0.0], [-16.703, 0.0, 0.0], [7.425, -3.021, 41.295]], "species": ["Cu", "Cu", "Cu", "Cu", "La", "La", "La", "La", "Cu", "Cu", "Cu", "Cu", "Cu", "Ga", "Cu", "Sb", "Sb", "La", "Sb", "Cu", "Ga", "La", "Sb", "La", "Ga", "Cu", "La", "As", "La", "As", "Ga", "La", "As", "Ga", "Ga", "As", "Ga", "Ga", "Ga", "Ga", "Sb", "Ga", "Sb", "Sb", "Sb", "As", "Ga", "As", "Ga", "As", "Ga", "As", "Ga", "Ga", "Sb", "Ga", "Sb", "Ga", "Sb", "Ga", "Sb", "As", "Ga", "As", "Ga", "As", "Ga", "As", "Ga", "Ga", "Sb", "Ga", "Sb", "Ga", "Sb", "Ga", "Sb", "As", "Ga", "As", "Ga", "As", "Ga", "As", "Ga", "Ga", "Sb", "Ga", "Sb", "Ga", "Sb", "Ga", "Sb", "As", "As", "As", "As", "Ga", "Ga", "Ga", "Ga", "Ga", "Ga", "Ga", "Sb", "Ga", "Sb", "Sb", "Sb", "As", "As", "As", "Ga", "Ga", "Ga", "Ga", "La", "La", "Ga", "Ga", "Ga", "Ga", "La", "Cu", "Cu", "Cu", "La", "Cu", "La", "Sb", "Sb", "La", "As", "Sb", "Cu", "Sb", "Cu", "Cu", "Cu", "La", "La", "La", "La", "Cu", "Cu", "Cu", "Cu", "Cu", "Cu", "Cu", "Cu", "La", "La", "La", "La", "Cu", "Cu", "Cu", "Cu", "Cu", "Cu", "Cu", "Cu", "La", "La", "La", "La", "Cu", "Cu", "Cu", "Cu"], "cartesian_positions_angstrom": [[-8.377, 2.794, -16.798], [-0.186, 6.046, -16.284], [-12.795, 1.862, -16.081], [-4.495, 4.703, -15.822], [-11.605, 4.693, -15.807], [-15.643, 3.09, -15.818], [-3.269, 1.647, -15.612], [-7.534, 6.049, -15.616], [-14.478, 5.988, -15.536], [-2.078, 4.737, -15.235], [-6.37, 3.151, -15.099], [-10.593, 1.688, -14.886], [-8.941, 3.454, -14.611], [-12.913, 1.04, -13.775], [-13.727, 4.686, -13.622], [-1.255, 2.997, -13.412], [-5.593, 1.295, -13.264], [-16.559, 5.957, -13.395], [-9.765, 5.609, -13.15], [-8.197, 1.727, -13.009], [-7.228, 4.037, -12.959], [-4.104, 4.295, -12.601], [-14.435, 2.816, -12.163], [-10.99, 2.871, -12.02], [-2.393, 0.996, -11.83], [-4.63, 0.986, -10.881], [-14.007, 5.868, -10.636], [-8.2, 2.853, -10.713], [-7.49, 5.815, -10.431], [-0.427, 5.954, -10.495], [-3.193, 2.611, -9.783], [-0.176, 3.013, -9.939], [-4.599, 4.801, -9.512], [-5.908, 2.63, -9.645], [-12.789, 2.428, -9.5], [-11.72, 4.644, -9.341], [-9.481, 3.76, -8.721], [0.027, 5.436, -7.716], [-8.43, 5.66, -7.295], [-12.488, 5.89, -7.267], [-14.658, 1.573, -7.574], [-4.161, 5.867, -7.244], [-2.033, 1.548, -7.454], [-6.338, 1.437, -7.313], [-10.312, 1.581, -7.36], [-12.527, 4.429, -5.22], [-14.615, 3.055, -5.22], [-8.351, 4.429, -5.22], [-10.439, 3.055, -5.22], [-4.176, 4.429, -5.22], [-6.264, 3.055, -5.22], [-16.703, 4.429, -5.22], [-2.088, 3.055, -5.22], [-12.527, 5.803, -3.132], [-14.615, 1.476, -3.132], [-8.351, 5.803, -3.132], [-10.439, 1.476, -3.132], [-4.176, 5.803, -3.132], [-6.264, 1.476, -3.132], [-16.703, 5.803, -3.132], [-2.088, 1.476, -3.132], [-12.527, 4.429, -1.044], [-14.615, 3.055, -1.044], [-8.351, 4.429, -1.044], [-10.439, 3.055, -1.044], [-4.176, 4.429, -1.044], [-6.264, 3.055, -1.044], [-16.703, 4.429, -1.044], [-2.088, 3.055, -1.044], [-12.527, 5.803, 1.044], [-14.615, 1.476, 1.044], [-8.351, 5.803, 1.044], [-10.439, 1.476, 1.044], [-4.176, 5.803, 1.044], [-6.264, 1.476, 1.044], [-16.703, 5.803, 1.044], [-2.088, 1.476, 1.044], [-12.527, 4.429, 3.132], [-14.615, 3.055, 3.132], [-8.351, 4.429, 3.132], [-10.439, 3.055, 3.132], [-4.176, 4.429, 3.132], [-6.264, 3.055, 3.132], [-16.703, 4.429, 3.132], [-2.088, 3.055, 3.132], [-12.527, 5.803, 5.22], [-14.615, 1.476, 5.22], [-8.351, 5.803, 5.22], [-10.439, 1.476, 5.22], [-4.176, 5.803, 5.22], [-6.264, 1.476, 5.22], [-16.703, 5.803, 5.22], [-2.088, 1.476, 5.22], [-8.36, 4.356, 7.162], [-4.129, 4.409, 7.292], [-16.743, 4.397, 7.315], [-12.537, 4.465, 7.307], [-6.204, 3.108, 7.246], [-10.464, 3.06, 7.325], [-2.12, 2.937, 7.406], [-14.638, 3.081, 7.36], [-8.353, 5.867, 9.035], [-16.726, 5.856, 9.316], [-12.445, 5.932, 9.302], [-6.225, 1.426, 9.201], [-4.245, 5.639, 9.469], [-2.179, 1.44, 9.653], [-10.31, 1.618, 9.529], [-14.635, 1.572, 9.561], [-8.153, 4.669, 11.144], [-12.259, 4.472, 11.322], [-16.736, 4.702, 11.56], [-5.7, 4.52, 11.555], [-8.838, 2.376, 11.965], [-6.194, 2.09, 11.744], [-1.042, 0.912, 12.849], [-2.905, 3.524, 12.099], [-12.192, 1.638, 12.298], [-15.57, 2.283, 12.043], [-4.473, 0.491, 12.664], [-10.14, 4.871, 12.709], [-14.298, 4.636, 12.727], [-7.638, 0.244, 13.908], [-4.988, 4.504, 14.268], [-14.892, 0.738, 13.848], [-9.483, 3.104, 14.261], [0.114, 3.89, 14.608], [-13.915, 2.375, 15.248], [-12.152, 4.686, 15.044], [-6.951, 3.074, 15.329], [-11.252, 1.693, 15.555], [-3.262, 1.032, 15.304], [-2.825, 3.994, 15.446], [0.151, 1.008, 15.845], [-8.961, 4.76, 16.013], [-14.579, 4.053, 17.276], [-6.155, 1.15, 17.179], [-1.947, 2.589, 17.404], [-10.546, 5.703, 17.466], [-13.45, 1.073, 18.013], [-4.974, 4.105, 17.73], [-9.139, 2.512, 17.834], [-0.965, 5.383, 18.35], [-7.999, 5.536, 18.088], [0.32, 2.377, 18.254], [-12.114, 4.011, 18.299], [-3.856, 1.16, 18.292], [-3.299, 5.498, 20.198], [-15.708, 0.871, 20.142], [-7.336, 3.84, 19.87], [-11.515, 2.33, 20.013], [-6.199, 0.819, 20.296], [-1.93, 2.423, 20.492], [-10.296, 5.213, 20.431], [-14.532, 3.723, 20.588], [-4.947, 3.661, 20.734], [-0.928, 5.549, 21.387], [-9.131, 2.259, 20.849], [-13.244, 0.704, 20.91], [-4.24, 1.871, 22.406], [-0.158, 3.692, 22.838], [-8.455, 0.557, 22.542], [-12.569, 4.896, 22.628], [-7.202, 3.438, 22.856], [-3.301, 4.769, 23.069], [-11.431, 1.912, 23.067], [-15.312, 0.571, 23.108], [-6.057, 0.431, 23.386], [-1.829, 1.738, 23.31], [-10.19, 4.824, 23.438], [-14.403, 3.42, 23.626]]}, "structure_relaxed_in_r2scan": {"lattice_angstrom": [[0.0, 5.905, 0.0], [-16.703, 0.0, 0.0], [7.323, -3.049, 41.445]], "species": ["Cu", "Cu", "Cu", "Cu", "La", "La", "La", "La", "Cu", "Cu", "Cu", "Cu", "Cu", "Ga", "Cu", "Sb", "Sb", "La", "Sb", "Cu", "Ga", "La", "Sb", "La", "Ga", "Cu", "La", "As", "La", "As", "Ga", "La", "As", "Ga", "Ga", "As", "Ga", "Ga", "Ga", "Ga", "Sb", "Ga", "Sb", "Sb", "Sb", "As", "Ga", "As", "Ga", "As", "Ga", "As", "Ga", "Ga", "Sb", "Ga", "Sb", "Ga", "Sb", "Ga", "Sb", "As", "Ga", "As", "Ga", "As", "Ga", "As", "Ga", "Ga", "Sb", "Ga", "Sb", "Ga", "Sb", "Ga", "Sb", "As", "Ga", "As", "Ga", "As", "Ga", "As", "Ga", "Ga", "Sb", "Ga", "Sb", "Ga", "Sb", "Ga", "Sb", "As", "As", "As", "As", "Ga", "Ga", "Ga", "Ga", "Ga", "Ga", "Ga", "Sb", "Ga", "Sb", "Sb", "Sb", "As", "As", "As", "Ga", "Ga", "Ga", "Ga", "La", "La", "Ga", "Ga", "Ga", "Ga", "La", "Cu", "Cu", "Cu", "La", "Cu", "La", "Sb", "Sb", "La", "As", "Sb", "Cu", "Sb", "Cu", "Cu", "Cu", "La", "La", "La", "La", "Cu", "Cu", "Cu", "Cu", "Cu", "Cu", "Cu", "Cu", "La", "La", "La", "La", "Cu", "Cu", "Cu", "Cu", "Cu", "Cu", "Cu", "Cu", "La", "La", "La", "La", "Cu", "Cu", "Cu", "Cu"], "cartesian_positions_angstrom": [[-8.408, 2.885, -16.849], [-0.186, 6.083, -16.335], [-12.792, 1.952, -16.081], [-4.506, 4.74, -15.915], [-11.566, 4.779, -15.904], [-15.708, 3.145, -15.917], [-3.32, 1.68, -15.694], [-7.576, 6.078, -15.635], [-14.472, 6.069, -15.581], [-2.071, 4.746, -15.301], [-6.345, 3.159, -15.187], [-10.632, 1.706, -14.877], [-8.964, 3.45, -14.661], [-12.906, 1.01, -13.745], [-13.737, 4.605, -13.814], [-1.276, 2.965, -13.439], [-5.608, 1.283, -13.263], [-16.54, 5.922, -13.428], [-9.761, 5.602, -13.151], [-8.24, 1.737, -13.04], [-7.249, 3.969, -13.017], [-4.12, 4.298, -12.696], [-14.381, 2.89, -12.149], [-11.003, 2.872, -11.989], [-2.367, 0.996, -11.764], [-4.644, 0.956, -10.892], [-13.969, 5.958, -10.73], [-8.153, 2.848, -10.711], [-7.479, 5.809, -10.568], [-0.338, 6.022, -10.513], [-3.233, 2.539, -9.766], [-0.19, 3.063, -10.031], [-4.54, 4.795, -9.548], [-5.897, 2.629, -9.607], [-12.497, 2.293, -9.26], [-11.729, 4.663, -9.328], [-9.468, 3.794, -8.727], [0.032, 5.437, -7.698], [-8.429, 5.666, -7.303], [-12.505, 5.872, -7.244], [-14.64, 1.583, -7.577], [-4.171, 5.862, -7.258], [-2.035, 1.54, -7.458], [-6.348, 1.423, -7.288], [-10.316, 1.611, -7.372], [-12.527, 4.429, -5.22], [-14.615, 3.055, -5.22], [-8.351, 4.429, -5.22], [-10.439, 3.055, -5.22], [-4.176, 4.429, -5.22], [-6.264, 3.055, -5.22], [-16.703, 4.429, -5.22], [-2.088, 3.055, -5.22], [-12.527, 5.803, -3.132], [-14.615, 1.476, -3.132], [-8.351, 5.803, -3.132], [-10.439, 1.476, -3.132], [-4.176, 5.803, -3.132], [-6.264, 1.476, -3.132], [-16.703, 5.803, -3.132], [-2.088, 1.476, -3.132], [-12.527, 4.429, -1.044], [-14.615, 3.055, -1.044], [-8.351, 4.429, -1.044], [-10.439, 3.055, -1.044], [-4.176, 4.429, -1.044], [-6.264, 3.055, -1.044], [-16.703, 4.429, -1.044], [-2.088, 3.055, -1.044], [-12.527, 5.803, 1.044], [-14.615, 1.476, 1.044], [-8.351, 5.803, 1.044], [-10.439, 1.476, 1.044], [-4.176, 5.803, 1.044], [-6.264, 1.476, 1.044], [-16.703, 5.803, 1.044], [-2.088, 1.476, 1.044], [-12.527, 4.429, 3.132], [-14.615, 3.055, 3.132], [-8.351, 4.429, 3.132], [-10.439, 3.055, 3.132], [-4.176, 4.429, 3.132], [-6.264, 3.055, 3.132], [-16.703, 4.429, 3.132], [-2.088, 3.055, 3.132], [-12.527, 5.803, 5.22], [-14.615, 1.476, 5.22], [-8.351, 5.803, 5.22], [-10.439, 1.476, 5.22], [-4.176, 5.803, 5.22], [-6.264, 1.476, 5.22], [-16.703, 5.803, 5.22], [-2.088, 1.476, 5.22], [-8.342, 4.361, 7.164], [-4.117, 4.421, 7.281], [-16.749, 4.39, 7.313], [-12.525, 4.458, 7.261], [-6.181, 3.104, 7.251], [-10.451, 3.08, 7.302], [-2.128, 2.923, 7.421], [-14.634, 3.094, 7.345], [-8.316, 5.908, 9.012], [-16.722, 5.851, 9.319], [-12.398, 5.942, 9.224], [-6.157, 1.422, 9.206], [-4.221, 5.561, 9.516], [-2.178, 1.438, 9.669], [-10.284, 1.652, 9.492], [-14.603, 1.543, 9.508], [-8.166, 4.777, 11.178], [-12.204, 4.468, 11.194], [-16.672, 4.794, 11.631], [-5.674, 4.639, 11.633], [-8.832, 2.422, 11.896], [-6.208, 2.198, 11.71], [-0.88, 1.054, 12.823], [-2.938, 3.491, 12.137], [-12.095, 1.64, 12.281], [-15.382, 2.218, 11.995], [-4.684, 0.669, 12.93], [-10.209, 4.821, 12.655], [-14.182, 4.579, 12.628], [-7.713, 0.268, 13.928], [-5.035, 4.652, 14.4], [-14.78, 0.657, 13.779], [-9.521, 3.132, 14.239], [0.149, 3.789, 14.524], [-13.884, 2.179, 15.432], [-12.225, 4.695, 15.146], [-6.997, 3.104, 15.261], [-11.248, 1.679, 15.52], [-2.985, 1.035, 15.315], [-2.82, 4.003, 15.375], [0.393, 0.903, 15.797], [-8.918, 4.739, 16.052], [-14.597, 3.984, 17.298], [-6.174, 1.195, 17.159], [-2.044, 2.683, 17.522], [-10.53, 5.684, 17.483], [-13.365, 1.004, 18.149], [-5.02, 4.155, 17.675], [-9.138, 2.494, 17.872], [-0.93, 5.365, 18.305], [-7.967, 5.534, 18.102], [0.3, 2.298, 18.203], [-12.107, 4.009, 18.389], [-3.874, 1.148, 18.299], [-3.307, 5.396, 20.098], [-15.737, 0.844, 20.181], [-7.363, 3.849, 19.907], [-11.536, 2.34, 20.115], [-6.19, 0.811, 20.309], [-1.952, 2.336, 20.563], [-10.302, 5.206, 20.465], [-14.628, 3.712, 20.594], [-4.98, 3.643, 20.744], [-0.898, 5.393, 21.278], [-9.144, 2.239, 20.9], [-13.282, 0.697, 21.016], [-4.322, 1.929, 22.485], [-0.244, 3.703, 22.944], [-8.488, 0.53, 22.581], [-12.634, 4.835, 22.68], [-7.285, 3.436, 22.916], [-3.366, 4.851, 23.056], [-11.524, 1.881, 23.143], [-15.417, 0.55, 23.179], [-6.11, 0.435, 23.468], [-1.918, 1.812, 23.439], [-10.246, 4.793, 23.457], [-14.5, 3.4, 23.666]]}}, {"contact_face": "(10-10)", "contact_strains_percent": [5.8, -6.4], "area_angstrom2": 98.6, "formula": "As24Cu36Ga46La26Sb24", "electron_barrier_eV": 0.15, "hole_barrier_eV": 0.26, "interface_energy_J_per_m2": -1.19, "rough_electron_barriers_at_the_semiconductors_upper_and_lower_faces_from_the_field_in_its_middle_eV": [0.39, -0.09], "depth_of_the_deepest_atom_whose_bonding_differs_from_the_bulks_angstrom": 4.1, "k_mesh": [4, 2, 1], "largest_force_eV_per_angstrom": 0.067, "relaxation_settled": true, "thickest_mixed_layer_angstrom": 5.6, "contact_atoms": 62, "contact_atoms_over_3.6_angstrom_from_the_semiconductors": 16, "structure_from_the_learned_potential": {"lattice_angstrom": [[0.0, 5.905, 0.0], [-16.703, 0.0, 0.0], [-0.412, -0.358, 38.018]], "species": ["Cu", "Cu", "Cu", "Cu", "Cu", "Cu", "Cu", "Cu", "Cu", "Sb", "Cu", "Cu", "Cu", "Sb", "La", "La", "La", "Sb", "La", "Ga", "Ga", "Sb", "La", "As", "As", "La", "La", "As", "Ga", "As", "La", "Ga", "Ga", "Ga", "Ga", "Ga", "Ga", "Sb", "Sb", "Sb", "Sb", "As", "Ga", "As", "Ga", "As", "Ga", "As", "Ga", "Ga", "Sb", "Ga", "Sb", "Ga", "Sb", "Ga", "Sb", "As", "Ga", "As", "Ga", "As", "Ga", "As", "Ga", "Ga", "Sb", "Ga", "Sb", "Ga", "Sb", "Ga", "Sb", "As", "Ga", "As", "Ga", "As", "Ga", "As", "Ga", "Ga", "Sb", "Ga", "Sb", "Ga", "Sb", "Ga", "Sb", "As", "As", "As", "As", "Ga", "Ga", "Ga", "Ga", "Ga", "Ga", "Ga", "Sb", "Ga", "Sb", "Sb", "La", "Sb", "La", "La", "As", "Ga", "La", "As", "Ga", "La", "La", "Ga", "Ga", "Cu", "Cu", "Cu", "Cu", "Cu", "Ga", "As", "As", "Cu", "Cu", "Cu", "Cu", "Cu", "Cu", "Cu", "La", "La", "La", "La", "La", "La", "Cu", "Cu", "Cu", "Cu", "Cu", "Cu", "Cu", "Cu", "Cu", "Cu", "Cu", "Cu", "La", "La", "La", "La", "La", "La"], "cartesian_positions_angstrom": [[-0.748, 3.28, -16.139], [-6.008, 2.171, -15.696], [-14.521, 5.926, -15.857], [-8.83, 5.688, -15.526], [-3.864, 0.725, -15.752], [-11.6, 3.021, -15.669], [-2.394, 4.86, -15.347], [-10.119, 1.5, -14.418], [-1.78, 1.512, -14.74], [-15.952, 1.821, -14.608], [-13.094, 4.508, -14.456], [-7.666, 1.414, -14.011], [-5.481, 0.251, -13.985], [-7.207, 4.146, -14.006], [-13.002, 1.436, -13.541], [-4.195, 3.021, -13.606], [-16.607, 4.745, -13.529], [-2.972, 0.012, -12.906], [-10.21, 4.461, -12.803], [-13.43, 4.232, -12.025], [-15.52, 2.563, -11.62], [-9.865, 1.505, -11.782], [-5.518, 5.86, -10.674], [-4.327, 2.845, -10.682], [-15.172, 0.128, -11.204], [-12.662, 1.413, -9.977], [-1.458, 1.234, -10.336], [-12.22, 4.374, -9.504], [-9.958, 3.094, -9.541], [-8.057, 4.579, -9.468], [-15.377, 4.197, -8.884], [-2.423, 4.174, -9.229], [-5.848, 3.443, -8.814], [-4.158, 5.396, -7.554], [-0.426, 5.948, -7.309], [-12.462, 5.743, -7.266], [-8.333, 5.768, -7.32], [-10.367, 1.519, -7.375], [-14.686, 1.396, -7.387], [-6.139, 1.327, -7.307], [-2.388, 1.828, -7.426], [-12.527, 4.429, -5.22], [-14.615, 3.055, -5.22], [-8.351, 4.429, -5.22], [-10.439, 3.055, -5.22], [-4.176, 4.429, -5.22], [-6.264, 3.055, -5.22], [-16.703, 4.429, -5.22], [-2.088, 3.055, -5.22], [-12.527, 5.803, -3.132], [-14.615, 1.476, -3.132], [-8.351, 5.803, -3.132], [-10.439, 1.476, -3.132], [-4.176, 5.803, -3.132], [-6.264, 1.476, -3.132], [-16.703, 5.803, -3.132], [-2.088, 1.476, -3.132], [-12.527, 4.429, -1.044], [-14.615, 3.055, -1.044], [-8.351, 4.429, -1.044], [-10.439, 3.055, -1.044], [-4.176, 4.429, -1.044], [-6.264, 3.055, -1.044], [-16.703, 4.429, -1.044], [-2.088, 3.055, -1.044], [-12.527, 5.803, 1.044], [-14.615, 1.476, 1.044], [-8.351, 5.803, 1.044], [-10.439, 1.476, 1.044], [-4.176, 5.803, 1.044], [-6.264, 1.476, 1.044], [-16.703, 5.803, 1.044], [-2.088, 1.476, 1.044], [-12.527, 4.429, 3.132], [-14.615, 3.055, 3.132], [-8.351, 4.429, 3.132], [-10.439, 3.055, 3.132], [-4.176, 4.429, 3.132], [-6.264, 3.055, 3.132], [-16.703, 4.429, 3.132], [-2.088, 3.055, 3.132], [-12.527, 5.803, 5.22], [-14.615, 1.476, 5.22], [-8.351, 5.803, 5.22], [-10.439, 1.476, 5.22], [-4.176, 5.803, 5.22], [-6.264, 1.476, 5.22], [-16.703, 5.803, 5.22], [-2.088, 1.476, 5.22], [-12.541, 4.389, 7.202], [-16.662, 4.376, 7.336], [-4.175, 4.425, 7.244], [-8.407, 4.613, 7.419], [-6.378, 3.19, 7.225], [-2.083, 2.976, 7.44], [-14.559, 2.955, 7.396], [-10.906, 1.483, 8.877], [-10.408, 3.165, 7.194], [-16.468, 5.808, 9.353], [-12.196, 5.398, 9.416], [-2.121, 1.474, 9.798], [-4.342, 5.807, 9.256], [-14.188, 1.462, 9.607], [-6.404, 1.68, 9.387], [-8.802, 5.537, 10.57], [-10.097, 2.653, 11.044], [-13.16, 3.784, 11.909], [-2.361, 4.333, 11.988], [-16.128, 4.298, 11.38], [-5.204, 3.854, 10.671], [-16.423, 1.362, 12.237], [-2.87, 2.27, 14.027], [-6.543, 3.98, 12.687], [-5.078, 1.155, 12.214], [-9.192, 2.565, 13.909], [-13.736, 6.386, 13.984], [-7.002, 5.89, 14.244], [-4.774, 4.386, 14.366], [-11.69, 5.148, 14.372], [1.096, 4.697, 13.785], [-0.546, 2.967, 14.546], [-6.379, 2.439, 14.727], [-12.266, 2.695, 14.797], [-9.419, 5.514, 14.846], [-1.057, 5.513, 14.495], [1.99, 2.614, 14.577], [-13.638, 4.548, 15.724], [-2.619, 4.112, 15.654], [0.671, 6.785, 15.542], [-7.734, 4.095, 16.046], [-10.862, 7.032, 16.09], [-5.213, 6.441, 15.805], [-2.373, 6.986, 16.777], [0.443, 4.101, 17.003], [-7.932, 6.938, 17.346], [-5.164, 3.816, 17.319], [-13.498, 7.171, 17.371], [-10.707, 4.074, 17.38], [0.404, 7.036, 18.071], [-13.49, 4.216, 18.309], [-5.153, 6.749, 18.288], [-2.383, 4.139, 18.107], [-10.681, 6.993, 18.581], [-7.924, 3.897, 18.532], [-0.895, 2.689, 19.436], [1.83, 5.739, 19.681], [-6.573, 2.205, 19.846], [-3.799, 5.436, 19.81], [-12.07, 2.717, 19.823], [-9.311, 5.426, 19.942], [-3.724, 2.54, 20.504], [-0.964, 5.745, 20.578], [-9.283, 2.428, 21.2], [-6.614, 5.087, 21.04], [1.854, 2.851, 20.86], [-12.041, 5.564, 21.116]]}, "structure_relaxed_in_r2scan": {"lattice_angstrom": [[0.0, 5.905, 0.0], [-16.703, 0.0, 0.0], [-0.327, -0.356, 38.171]], "species": ["Cu", "Cu", "Cu", "Cu", "Cu", "Cu", "Cu", "Cu", "Cu", "Sb", "Cu", "Cu", "Cu", "Sb", "La", "La", "La", "Sb", "La", "Ga", "Ga", "Sb", "La", "As", "As", "La", "La", "As", "Ga", "As", "La", "Ga", "Ga", "Ga", "Ga", "Ga", "Ga", "Sb", "Sb", "Sb", "Sb", "As", "Ga", "As", "Ga", "As", "Ga", "As", "Ga", "Ga", "Sb", "Ga", "Sb", "Ga", "Sb", "Ga", "Sb", "As", "Ga", "As", "Ga", "As", "Ga", "As", "Ga", "Ga", "Sb", "Ga", "Sb", "Ga", "Sb", "Ga", "Sb", "As", "Ga", "As", "Ga", "As", "Ga", "As", "Ga", "Ga", "Sb", "Ga", "Sb", "Ga", "Sb", "Ga", "Sb", "As", "As", "As", "As", "Ga", "Ga", "Ga", "Ga", "Ga", "Ga", "Ga", "Sb", "Ga", "Sb", "Sb", "La", "Sb", "La", "La", "As", "Ga", "La", "As", "Ga", "La", "La", "Ga", "Ga", "Cu", "Cu", "Cu", "Cu", "Cu", "Ga", "As", "As", "Cu", "Cu", "Cu", "Cu", "Cu", "Cu", "Cu", "La", "La", "La", "La", "La", "La", "Cu", "Cu", "Cu", "Cu", "Cu", "Cu", "Cu", "Cu", "Cu", "Cu", "Cu", "Cu", "La", "La", "La", "La", "La", "La"], "cartesian_positions_angstrom": [[-0.793, 3.233, -16.137], [-6.102, 2.113, -15.756], [-14.549, 5.945, -15.875], [-8.868, 5.761, -15.654], [-3.916, 0.654, -15.827], [-11.656, 3.034, -15.724], [-2.4, 4.837, -15.319], [-10.207, 1.495, -14.441], [-1.858, 1.461, -14.786], [-16.018, 1.796, -14.542], [-13.117, 4.49, -14.457], [-7.774, 1.463, -14.01], [-5.582, 0.195, -14.077], [-7.264, 4.121, -14.157], [-13.014, 1.404, -13.551], [-4.323, 2.981, -13.618], [-16.708, 4.722, -13.456], [-3.113, -0.01, -12.933], [-10.157, 4.442, -12.859], [-13.418, 4.182, -11.956], [-15.518, 2.467, -11.722], [-9.842, 1.468, -11.765], [-5.575, 5.851, -10.599], [-4.341, 2.833, -10.667], [-15.174, 0.08, -11.175], [-12.679, 1.338, -9.992], [-1.516, 1.138, -10.367], [-12.285, 4.32, -9.479], [-10.012, 3.058, -9.531], [-8.118, 4.519, -9.475], [-15.587, 4.003, -8.974], [-2.356, 4.141, -9.345], [-5.927, 3.407, -8.8], [-4.242, 5.195, -7.66], [-0.386, 5.949, -7.334], [-12.465, 5.724, -7.251], [-8.282, 5.761, -7.34], [-10.352, 1.485, -7.368], [-14.665, 1.353, -7.352], [-6.073, 1.315, -7.277], [-2.218, 1.987, -7.501], [-12.527, 4.429, -5.22], [-14.615, 3.055, -5.22], [-8.351, 4.429, -5.22], [-10.439, 3.055, -5.22], [-4.176, 4.429, -5.22], [-6.264, 3.055, -5.22], [-16.703, 4.429, -5.22], [-2.088, 3.055, -5.22], [-12.527, 5.803, -3.132], [-14.615, 1.476, -3.132], [-8.351, 5.803, -3.132], [-10.439, 1.476, -3.132], [-4.176, 5.803, -3.132], [-6.264, 1.476, -3.132], [-16.703, 5.803, -3.132], [-2.088, 1.476, -3.132], [-12.527, 4.429, -1.044], [-14.615, 3.055, -1.044], [-8.351, 4.429, -1.044], [-10.439, 3.055, -1.044], [-4.176, 4.429, -1.044], [-6.264, 3.055, -1.044], [-16.703, 4.429, -1.044], [-2.088, 3.055, -1.044], [-12.527, 5.803, 1.044], [-14.615, 1.476, 1.044], [-8.351, 5.803, 1.044], [-10.439, 1.476, 1.044], [-4.176, 5.803, 1.044], [-6.264, 1.476, 1.044], [-16.703, 5.803, 1.044], [-2.088, 1.476, 1.044], [-12.527, 4.429, 3.132], [-14.615, 3.055, 3.132], [-8.351, 4.429, 3.132], [-10.439, 3.055, 3.132], [-4.176, 4.429, 3.132], [-6.264, 3.055, 3.132], [-16.703, 4.429, 3.132], [-2.088, 3.055, 3.132], [-12.527, 5.803, 5.22], [-14.615, 1.476, 5.22], [-8.351, 5.803, 5.22], [-10.439, 1.476, 5.22], [-4.176, 5.803, 5.22], [-6.264, 1.476, 5.22], [-16.703, 5.803, 5.22], [-2.088, 1.476, 5.22], [-12.523, 4.358, 7.156], [-16.665, 4.371, 7.316], [-4.151, 4.407, 7.24], [-8.389, 4.587, 7.377], [-6.345, 3.184, 7.227], [-2.075, 2.952, 7.47], [-14.562, 2.98, 7.367], [-11.142, 1.519, 8.948], [-10.393, 3.095, 7.248], [-16.42, 5.762, 9.33], [-12.278, 5.307, 9.412], [-2.059, 1.458, 9.836], [-4.277, 5.787, 9.262], [-14.126, 1.499, 9.538], [-6.288, 1.737, 9.412], [-8.751, 5.574, 10.322], [-10.106, 2.678, 11.068], [-13.13, 3.796, 11.972], [-2.28, 4.101, 12.232], [-16.086, 4.226, 11.387], [-5.089, 3.867, 10.722], [-16.193, 1.296, 12.127], [-3.755, 2.571, 14.513], [-6.647, 4.112, 12.627], [-4.944, 1.118, 12.181], [-9.228, 2.612, 13.944], [-13.723, 6.361, 14.085], [-6.992, 6.077, 14.223], [-4.938, 4.659, 14.389], [-11.672, 5.109, 14.509], [0.811, 4.559, 13.842], [-0.684, 2.553, 14.587], [-6.413, 2.584, 14.606], [-12.323, 2.698, 14.852], [-9.39, 5.559, 14.919], [-1.187, 5.915, 14.318], [1.947, 2.623, 14.65], [-13.7, 4.565, 15.77], [-2.422, 4.223, 15.597], [0.8, 6.626, 15.61], [-7.765, 4.076, 16.083], [-10.9, 7.039, 16.116], [-5.142, 6.743, 15.795], [-2.319, 7.068, 16.874], [0.374, 4.043, 16.946], [-7.914, 6.974, 17.337], [-5.1, 3.898, 17.258], [-13.501, 7.155, 17.436], [-10.73, 4.093, 17.437], [0.433, 7.012, 18.194], [-13.548, 4.173, 18.398], [-5.122, 6.821, 18.32], [-2.354, 4.198, 18.183], [-10.683, 7.04, 18.639], [-7.906, 3.888, 18.578], [-0.871, 2.72, 19.547], [1.818, 5.68, 19.781], [-6.536, 2.228, 19.892], [-3.812, 5.482, 19.842], [-12.058, 2.745, 19.898], [-9.321, 5.42, 19.951], [-3.677, 2.578, 20.643], [-0.96, 5.695, 20.69], [-9.281, 2.428, 21.301], [-6.63, 5.112, 21.072], [1.872, 2.805, 21.014], [-12.017, 5.6, 21.207]]}}], "notes_on_the_results": {"notes": ["at electron barriers under 0.19 eV the Fermi level is inside r²SCAN's own conduction band, whose electrons may hold the barrier up", "in all of its cells the two crystals have mixed, so the interface isn't abrupt: the barrier there is that of the mixed layer found, and not of the contact's own crystal and face, and the interface energy includes the heat of that reaction, as far as this thin cell and short search let it go", "the search could add or remove atoms at the chemical potentials given, as if from a reservoir, and the interface energy includes what that gained; had the two crystals been their only source, with pure elements left over or the alloy's proportions shifted, the same cells would give −1.02 J/m², or less if those elements reacted in turn"]}, "run_times": ["structure search with the learned potential PET-MAD, 3 runs (156 to 171 atoms): 496 to 499 s each on 16 vCPUs (Intel Xeon).", "r²SCAN relaxation in our DFT code, 2 runs (156 to 164 atoms): 368 to 743 s each on 16 vCPUs (AMD EPYC).", "r²SCAN single point in our DFT code (164 atoms): 383 s on 60 vCPUs (AMD EPYC).", "r²SCAN relaxation in our DFT code (171 atoms): 382 s on 60 vCPUs (AMD EPYC).", "r²SCAN single point in our DFT code, 2 runs (156 to 171 atoms): 125 to 154 s each on 60 vCPUs (AMD EPYC)."]}